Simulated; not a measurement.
{"formula": "Ba5As3", "space_group": "P6_3/mcm", "property": "magnetic ground state among collinear orders", "method": {"name": "r²SCAN+rVV10", "program": "dft", "known_error": "On insulators without a U in our tests, it told rightly whether a magnet has a net moment or is an antiferromagnet in 124 of 135, missed measured ordered moments by 0.4 μB on average, and gave an order to 9 of 22 that really have none. Its competing phases and elements may have used any of our builds. Put on one zero, their energies agreed within 0.13 meV per atom in nine of ten, but about one magnetic run in fifty ended in another state."}, "notes": ["The moments are spins alone, and a site's is that within a sphere whose radius is about 0.4 of its atom's shortest bond.", "A label such as Ba2 counts that element's sites, in the structure's order."], "caution": "Some of these results are doubtful; see the notes after them.", "values": {"magnetic_order": "antiferromagnetic", "kind_of_order_is_decided_in_this_method": false, "net_moment_μB_per_formula_unit": 0.0, "site_moments_μB": {"Ba2": [0.05, -0.05, 0.0], "As": [0.01, -0.01, 0.0]}, "list_of_orders": [{"order": "the ground state's order (spins opposed in 2/3 of the bridged Ba2–Ba2 pairs at 6.19 Å)", "energy_meV_per_magnetic_atom": -12.2}, {"order": "spins opposed in 2/3 of the Ba2–Ba2 pairs at 5.96 Å and 2/3 of the bridged Ba2–Ba2 pairs at 6.19 Å", "energy_meV_per_magnetic_atom": -10.6}, {"order": "an opposed order", "energy_meV_per_magnetic_atom": -3.4}, {"order": "parallel spins", "energy_meV_per_magnetic_atom": 0}]}, "structure": {"cell": {"a": 9.47, "c": 7.605}, "sites": [["Ba", "4d", "1/3", "2/3", 0], ["Ba", "6g", 0.2578, 0, 0.25], ["As", "6g", 0.608, 0, 0.25]], "relaxed_in": "r²SCAN+rVV10", "starting_structure": "a calculated one from the Materials Project"}, "ground_state": {"method": "r²SCAN+rVV10", "program": "dft", "energy_above_hull_meV_per_atom": 0}, "notes_on_the_results": {"notes": ["Another order may be lowest once the structure distorts, so the kind of order isn't decided.", "By their coarse meshes of k-points, the list's energies can be several meV off.", "Spins are parallel out to 4.23 Å, and opposed in 2/3 of the Ba2–Ba2 pairs at 6.18 Å and in all at 7.60 Å. Each spin is spread over several atoms or lies between them. The spin density's absolute value adds up to 0.88 μB per formula unit, and the moments within atomic spheres, without their signs, to 0.09. The state that counts as parallel spins has a net moment of 1.00 μB per formula unit.", "This is the lowest state found from 17 collinear starts. The list's distances and energies, per magnetic atom, are from rougher runs with fewer k-points, on the structure relaxed from parallel spins. With the two compared states relaxed and with the full k-points, this state lies 7.0 meV per magnetic atom below parallel spins. Most of the moment lies outside the spheres of the atoms that count as magnetic, so these energies aren't couplings between those atoms' spins. The list leaves out the starts that lost their opposed spins, or that were compared only on other k-points. On the structure relaxed from parallel spins, this order lies 6.9 meV per magnetic atom below them with the full k-points, and 6.8 below them with a finer mesh. The atoms that count as magnetic here are 3/10 of the Ba.", "In a separate calculation of its elastic constants, with parallel spins, a strained cell relaxed to 3 meV per atom below this state, so the crystal would distort."]}}